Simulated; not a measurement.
{"formula": "Fr2KYAt6", "space_group": "Fm-3m", "property": "band gap", "method": {"name": "HSE06, without phonons or spin–orbit coupling, but for the values that name the coupling", "program": "dft", "known_error": "We have no test against measurement on compounds of At, and in our tests on ten ionic halides to which it gave 4 to 6 eV, HSE06 was 1.1 to 2.6 eV narrower than the measured band gap."}, "notes": ["The change that spin–orbit coupling makes to the gap is from HSE06 made self-consistent with it.", "The remaining notes are on the crystal's structure and ground state.", "Nearly all the compounds of At and Fr from which the hull is built are copies of like elements' compounds, so a missing competing phase is likelier than usual.", "Spin–orbit coupling, left out unless a result names it, is strong in At. In our r²SCAN tests it raised four astatides' formation energies by 0.2 eV per At atom, lowered KAtF₄'s by as much, and narrowed the astatides' gaps by up to 0.9 eV."], "values": {"band_gap_eV": 3.55, "gap_type": "direct", "valence_top_at": "Γ", "conduction_bottom_at": "Γ", "least_direct_gap_eV": 3.55, "band_gap_with_spin_orbit_eV": 2.81, "least_direct_gap_with_spin_orbit_eV": 2.81}, "structure": {"cell": {"a": 12.836}, "sites": [["Fr", "8c", 0.25, 0.25, 0.25], ["K", "4a", 0, 0, 0], ["Y", "4b", 0.5, 0.5, 0.5], ["At", "24e", 0.26, 0, 0]], "relaxed_in": "r²SCAN+rVV10", "starting_structure": "a guess, made by putting other elements into another crystal's structure, with its cell estimated from like compounds, by learned potentials and a fit to DFT's volumes"}, "ground_state": {"method": "r²SCAN+rVV10", "program": "dft", "energy_above_hull_meV_per_atom": 45, "band_gap_eV": 3.2, "band_gap_with_spin_orbit_eV": 2.56, "magnetic_order": "none"}, "run_times": {"this_property": ["HSE06 single point with band energies (10 atoms, 2×2×2 k-mesh, bands at 1 k-point): 13 s on 32 vCPUs (Intel Xeon).", "HSE06 single point (10 atoms, 2×2×2 k-mesh): 17 s on 16 vCPUs (Intel Xeon).", "HSE06+SOC single point (10 atoms, 2×2×2 k-mesh): 4.9 min on 32 vCPUs (Intel Xeon).", "Together these used 2.8 vCPU-hours."]}}